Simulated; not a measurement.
{"formula": "UN", "space_group": "Fm-3m", "property": "relaxed structure and ground state", "method": {"name": "rVV10", "program": "VASP 6.6.1", "in_general": "The crystal is relaxed with density functional theory in VASP, a plane-wave PAW code, using rVV10, a nonlocal van der Waals functional, with spin. DFT starts from a learned potential's guess (PET-MAD or PET-OMat) where that lies near the starting structure, and from the starting structure too where the guess goes far. A few collinear magnetic orders are tried wherever a moment survives, and the relaxation keeps the starting symmetry unless such an order lowers it. All this is at 0 K, for perfectly ordered crystals, without zero-point energy, spin–orbit coupling or a Hubbard U. VASP gives the energies, forces and stresses, and our own optimiser moves the atoms and the cell, with the stress corrected for the finite cutoff.", "caveats": ["The moments on uranium are the spins alone, without the orbital moment, which opposes the spin and is usually as large or larger. The real moments on uranium, and their order, may be quite different, and in many such metals they vanish.", "Spin–orbit coupling, which is left out, splits the 5f bands of uranium, and DFT can miss strong correlation in them, so the real states at the Fermi level may be quite different.", "A partly filled f shell can have several states, which VASP didn't search, so this one may not be the lowest. We haven't tested this functional against measurements on such crystals."]}, "notes": ["The moments on uranium are the spins alone, without the orbital moment, which opposes the spin and is usually as large or larger. The real moments on uranium, and their order, may be quite different, and in many such metals they vanish.", "Uranium has no stable isotope, so this crystal is radioactive.", "A partly filled f shell can have several states, which VASP didn't search, so this one may not be the lowest. We haven't tested this functional against measurements on such crystals."], "caution": "Some of these results are doubtful; see the notes after them.", "values": {"volume_Å3_per_atom": 14.94, "density_g_per_cm3": 14.01, "formation_energy_eV_per_atom": -1.501, "band_gap_eV": 0.0, "magnetic_order": "ferromagnetic", "net_spin_moment_μB_per_formula_unit": 1.36, "largest_atomic_spin_moment_μB": 1.12}, "structure": {"cell": {"a": 4.926}, "sites": [["U", "4a", 0, 0, 0], ["N", "4b", 0.5, 0.5, 0.5]], "relaxed_in": "rVV10", "starting_structure": "a measured one from the Crystallography Open Database", "before_relaxation": {"space_group": "Fm-3m", "cell": {"a": 4.89}, "sites": [["U", "4a", 0, 0, 0], ["N", "4b", 0.5, 0.5, 0.5]]}}, "measured": ["Measured at an unlisted temperature: a = 4.890 Å (Monatshefte für Chemie 110, 1109, 1979; COD 1537957). The relaxed volume is 2.2% larger."], "notes_on_the_results": {"notes": ["Relaxed UN: space group Fm-3m, 2 atoms in the primitive cell, 14.94 Å³ per atom, 14.01 g/cm³", "Neighbours: U has 6 N at 2.46 Å and 12 U at 3.48 Å [UN₆ octahedron]. N has 6 U at 2.46 Å.", "Formation energy: −1.501 eV per atom, from α-U (space group Cmcm) and N₂ molecules.", "Magnetism: ferromagnetic, with a net moment of 1.36 μB per formula unit (μ₀M = 0.529 T). The pairs that N bridges at over 140° are U–N–U at 4.93 Å (180°). The moments within atomic spheres, whose radii are about 0.4 of each atom's shortest bond and so grow with it, are U 1.12, N −0.07 μB.", "This is the lowest state found from 15 collinear starts. On the structure relaxed from parallel spins, rougher runs with fewer k-points give the states these energies in meV per U, by the share of U–U pairs that are opposed: parallel, 0; 1/3 at 3.49 Å and 1/3 at 4.93 Å, +16.2; 1/4 at 3.49 Å and half at 4.93 Å, +17.0; half at 3.49 Å and all at 4.93 Å, +30. With each relaxed and with the full k-points, the best other state lies 28 meV per U higher. The list leaves out further states, from +49 up.", "The fillings of the 5f orbitals in these states weren't compared, so some of the difference between them may not be a coupling of the spins. A test from parallel spins can end in the filling that they have here, and so can't rule that out.", "Band gap (rVV10): none, so it is a metal. The density of states at the Fermi level, averaged over about 0.1 eV, is 1.82 per eV per atom. Its spin polarisation is 62%, in favour of the majority spin. Spin–orbit coupling, which is left out, splits the 5f bands of uranium, and DFT can miss strong correlation in them, so the real states at the Fermi level may be quite different."]}, "run_times": {"this_calculation": ["VASP, rVV10 single point, 20 runs: from 16 s (2 atoms, 11×11×11 k-mesh, light settings) to 4.1 min (8 atoms, 1,024 k-points, spin-polarised) on 16 vCPUs, summing to 18 min.", "The learned potential PET-OMat, finite-difference Hessian to precondition DFT's relaxation, 5 runs: from 8 s (2 atoms) to 11 s (8 atoms) on 4 vCPUs (AMD EPYC), summing to 46 s.", "VASP, rVV10 relaxation, 6 runs (spin-polarised): from 1.7 min (2 atoms, 15×15×15 k-mesh, 3 steps) to 7.6 min (4 atoms, 2,048 k-points, 3 steps) on 16 vCPUs, summing to 20 min.", "VASP, rVV10 single point with band energies (2 atoms, 16×16×16 k-mesh, bands at 132 k-points, spin-polarised): 46 s on 16 vCPUs (Intel Xeon).", "Together these used 11 vCPU-hours."]}}